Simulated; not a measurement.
{"formula": "CsK3In2Cl6", "space_group": "C2/m", "property": "band gap", "method": {"name": "HSE06, without phonons or spin–orbit coupling, but for the values that name the coupling", "program": "dft"}, "notes": ["HSE06's band edges were sought on its k-mesh, at points where the ground state's bands lie at or near their edges, and where its own levels pointed to a narrower gap. So a place that symmetry doesn't fix is usually taken from those bands, and is only rough.", "Coordinates of k are in the reciprocal axes of the conventional cell."], "structure": {"cell": {"a": 20.01, "b": 4.461, "c": 9.13, "beta": 105.53}, "sites": [["Cs", "2a", 0, 0, 0], ["K", "2c", 0, 0, 0.5], ["K", "4i", 0.3324, 0, 0.1716], ["In", "4i", 0.3296, 0, 0.6727], ["Cl", "4i", 0.1748, 0, 0.5871], ["Cl", "4i", 0.1754, 0, 0.0784], ["Cl", "4i", 0.4909, 0, 0.2699]], "relaxed_in": "r²SCAN+rVV10", "starting_structure": "a calculated one from the Alexandria database"}, "values": {"band_gap_eV": 4.25, "gap_type": "indirect", "valence_top_at": "near k = (1.04, 0.3, −0.46)", "conduction_bottom_at": "zone-boundary point k = (1, 0, −0.5)", "least_direct_gap_eV": 4.28, "least_direct_gap_at": "zone-boundary point k = (1, 0, −0.5)", "band_gap_with_spin_orbit_eV": 4.23}, "ground_state": {"method": "r²SCAN+rVV10", "program": "dft", "energy_above_hull_meV_per_atom": 78, "band_gap_eV": 3.67, "magnetic_order": "none"}, "notes_on_the_results": {"notes": ["The gap with spin–orbit coupling is HSE06's, less the 0.02 eV that the coupling takes from the gap in r²SCAN on this structure."], "on_the_method": {"known_error": "In our tests on ten ionic halides to which it gave 4 to 6 eV, HSE06 was 1.1 to 2.6 eV narrower than the measured band gap."}}, "run_times": {"this_property": ["HSE06 single point with band energies (12 atoms, 15 k-points, bands at 8 k-points): 8 s on 16 vCPUs (AMD EPYC).", "r²SCAN single point, 2 runs (12 atoms): 7 s (24 k-points) and 18 s (96 k-points) on 4 vCPUs (Intel Xeon).", "r²SCAN single point with band energies, 2 runs (12 atoms, 24 k-points): 5 s (bands at 76 k-points) and 7 s (bands at 48 k-points) on 16 vCPUs.", "r²SCAN single point with band energies (12 atoms, 24 k-points, bands at 15 k-points): 12 s on 4 vCPUs (Intel Xeon).", "r²SCAN+SOC single point with band energies (12 atoms, 24 k-points, with a search for the band edges over many further k-points): 7 s on 16 vCPUs (AMD EPYC).", "Together these used 9.7 vCPU-minutes.", "Of these, the runs added for a study of the band edges with spin–orbit coupling (methods run: r²SCAN, r²SCAN+SOC) used 7.5 vCPU-minutes.", "A calculation may also rest on runs that weren't added for it."]}}